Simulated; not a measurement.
{"formula": "Ca2Cu(AsO4)2·2H2O", "space_group": "P2_1/c", "property": "refractive index and optical absorption", "method": {"name": "r²SCAN by independent particles, moved to HSE06's gap, without excitons, local fields, phonons or spin–orbit coupling", "program": "dft", "known_error": "We have no test on magnets, and in our tests on 54 other crystals with direct gaps over 1.2 eV, it missed the refractive index measured below the gap by 3% on average."}, "notes": ["The onsets share the error of HSE06's gap. In our tests on nine magnetic oxides of copper, HSE06's gap was always wider than the measured one, by 1.4 eV on average.", "The remaining notes are on the crystal's structure and ground state.", "r²SCAN can choose the wrong magnetic order, or give one to a crystal that really has none."], "caution": "Some of these results are doubtful; see the notes after them.", "structure": {"cell": {"a": 5.887, "b": 12.777, "c": 5.752, "beta": 110.23}, "sites": [["Ca", "4e", 0.4347, 0.1226, 0.7901], ["Cu", "2a", 0, 0, 0], ["H", "4e", 0.0869, 0.2058, 0.0142], ["H", "4e", 0.2855, 0.1431, 0.2169], ["As", "4e", 0.23, 0.6219, 0.0429], ["O", "4e", 0.0435, 0.1764, 0.5239], ["O", "4e", 0.1744, 0.1357, 0.045], ["O", "4e", 0.2403, 0.538, 0.8136], ["O", "4e", 0.3076, 0.5543, 0.3112], ["O", "4e", 0.4539, 0.7065, 0.0467]], "relaxed_in": "r²SCAN", "starting_structure": "a measured one from the Crystallography Open Database"}, "values": {"refractive_index_at_long_wavelengths": 1.67, "electronic_permittivity": 2.81, "refractive_index_at_589_nm": 1.69, "refractive_index_at_589_nm_by_polarisation": {"at 32° from a": 1.67, "along b": 1.69, "at 52° from c": 1.71}, "birefringence_at_long_wavelengths": 0.039, "birefringence_at_589_nm": 0.043, "abbe_number": 63, "onset_of_direct_absorption_at_1_per_μm_eV": 4.56, "onset_above_band_gap_eV": 0.13, "onset_of_direct_absorption_at_10_per_μm_eV": 6.11, "direct_absorption_at_589_nm_per_μm": 0, "efficiency_of_an_ideal_solar_cell_0.5_μm_thick_by_direct_absorption_percent": 0.0}, "ground_state": {"method": "r²SCAN", "program": "dft", "energy_above_hull_meV_per_atom": 0, "magnetic_order": "ferromagnetic", "kind_of_order_is_decided_in_this_method": false}, "notes_on_the_results": {"notes": ["Every transition is moved up by 2.78 eV, which makes the least direct gap 4.56 eV, as in HSE06. The band gap in HSE06 is 4.44 eV, and without a phonon or the flip of a spin nothing is absorbed between the two.", "The transition across r²SCAN's least direct gap, at Γ, is forbidden or nearly so: its Kane energy 2|p|²/m is under 0.01 eV. No transition at that point up to 3.0 eV higher has a mean Kane energy of 1 eV.", "Some polarisation reaches 1 per μm at 4.56 eV, but from 4.73 to 5.26 eV none does, and only at 5.83 eV do they all. The first polarisation lies at 5° from c and the last at 24° from a, 41° apart. In between, the strongest absorption falls back to 0.00 per μm, at 4.86 eV.", "Up to 12 eV, the mean ε₂, smoothed, has peaks of 0.55 at 6.1 eV, 0.59 at 6.9 eV and 1.9 at 9.8 eV.", "The shift exceeds the gap that it corrects, so the strength of the absorption near the edge is uncertain. Where that absorption is strong, the index is uncertain too, even at long wavelengths. In a magnet one shift for all transitions is crude, and those within an ion's own shell, which colour many such crystals, are missing.", "A weaker band lies below the main absorption, and the onset at 1 per μm may be either's.", "The remaining notes are on the crystal's structure and ground state.", "The magnetic order is undecided, since the lowest states are too close to rank with confidence.", "Without a U, the gap in r²SCAN of a compound with moments on an open d shell can be several times too narrow."]}, "run_times": {"this_property": ["HSE06 single point with band energies (38 atoms, 20 k-points, bands at 7 k-points, spin-polarised): 1.8 min on 16 vCPUs (AMD EPYC).", "r²SCAN single point with independent-particle optics, 2 runs (38 atoms, 96 k-points, spin-polarised): 2.3 min (1 k-point for the optics, 71 empty bands) and 29 min (116 empty bands) on 16 vCPUs (AMD EPYC).", "Together these used 8.8 vCPU-hours."]}}